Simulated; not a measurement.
{"formula": "AgMgVO4", "space_group": "Pnma", "property": "point defect", "of": {"defect": "O vacancy", "site": ["O", "4c", 0.3841, 0.25, 0.7141]}, "method": {"name": "DD-RSH-CAM supercell at one k-point, with the atoms held where r²SCAN left them after a search in PBEsol, and corrected for its size", "program": "VASP 6.6.1, with our DFT code for the band gap and the permittivities, and pydefect 0.10.1 for the correction", "known_error": "Seven anion vacancies' levels were 0.2 eV from measured ones on average."}, "notes": ["The remaining notes are on the crystal's structure and ground state.", "r²SCAN puts Cu's and Ag's filled d levels too high, so such a compound's gap is typically 0.8 to 1.5 eV too narrow, and can close."], "caution": "Some of these results are doubtful; see the notes after them.", "structure": {"cell": {"a": 9.408, "b": 6.705, "c": 5.315}, "sites": [["Ag", "4c", 0.1507, 0.25, 0.4973], ["Mg", "4a", 0, 0, 0], ["V", "4c", 0.3218, 0.25, 0.023], ["O", "4c", 0.1348, 0.25, 0.0584], ["O", "4c", 0.3841, 0.25, 0.7141], ["O", "8d", 0.1144, 0.5516, 0.6833]], "relaxed_in": "r²SCAN", "starting_structure": "a calculated one from the Materials Project"}, "values": {"stable_charges": null, "transition_levels": null}, "ground_state": {"method": "r²SCAN", "program": "our DFT code", "energy_above_hull_meV_per_atom": 11, "magnetic_order": "none"}, "notes_on_the_results": {"notes": ["Charges from +2 to −2 were calculated, in a supercell of 112 atoms whose images lie 11.6 Å apart. There, at one mean-value k-point, away from Γ, VASP relaxed eleven defect structures with PBEsol, and then, with r²SCAN, the best at each charge that the defect held. A relaxation stops, often at its first step in the second functional, once it is predicted to gain under 4 meV more in the first or 8 meV in the second, and that gain is counted. One that runs out of steps may have up to 50 meV left. The size correction (after Kumagai and Oba) uses a static permittivity of 13 to 30 by axis. Of three sites it is on the one that is lowest at a charge of +2, by 0.01 and 0.25 eV in PBEsol. Its other charges were started only there, and on another site its levels may differ.", "VASP then ran DD-RSH-CAM on five of the defect's structures and on the perfect cell, with the atoms held. Those are the states that were stable in r²SCAN or might become so, and the hybrid hasn't tested any other charge. The valence-band top is the perfect cell's highest level, moved by r²SCAN's step from its k-point to the true top, and the gap of 5.2 eV is DD-RSH-CAM's by our DFT code. DD-RSH-CAM's share of exact exchange falls from 100% at short range to 23% at long range, which is the inverse of the crystal's electronic permittivity, and is half way between at 0.3 Å. Where a band edge is made of d levels whose shell isn't full, DD-RSH-CAM's gap can be far too wide: by 1 to 3 eV in the monoxides from MnO to NiO (Liu et al., 2020, J. Phys.: Condens. Matter 32, 015502). In our tests it is 0.7 eV too wide in TiO₂, whose shell is empty, and in LiCoO₂, whose cobalt has no moment, it is 6.5 eV where HSE06 gives 4.2.", "Its levels in DD-RSH-CAM aren't settled, since not every run finished soundly.", "Counting from the valence-band top, the study from r²SCAN's energies, in HSE06's gap of 3.8 eV, has (+2/+1) at 1.05 eV; (+1/0) at 2.00 eV; (0/−1) at 3.28 eV. That puts (+2/+1) 2.77 eV, (+1/0) 1.82 eV and (0/−1) 0.53 eV below HSE06's conduction-band bottom.", "These further numbers aren't settled. By DD-RSH-CAM's own states, at +2, +1, 0 and −1, (+2/+1) lies 0.83 eV above the valence-band top, (+1/0) lies 2.01 eV below the conduction-band bottom and (0/−1) lies 1.68 eV below the conduction-band bottom."]}, "run_times": {"this_property": ["Our DFT code, r²SCAN DFPT permittivity and Born charges with their ground state (28 atoms, 48 k-points, further k-points of its own for the field's response): 31 s on 16 vCPUs (AMD EPYC).", "Our DFT code, RPA@r²SCAN dielectric matrix at one q-point with its ground state (28 atoms, 2 k-points, 1,399 empty bands, 150 eV screening cutoff): 46 s on 16 vCPUs (AMD EPYC).", "Our DFT code, DD-RSH-CAM single point (28 atoms, 32 k-points): 2.6 min on 16 vCPUs (AMD EPYC).", "Our DFT code, DD-RSH-CAM's screened stand-in single point with band energies (28 atoms, 32 k-points, bands at 3 k-points): 3.5 min on 16 vCPUs (AMD EPYC).", "Our DFT code, r²SCAN single point (28 atoms, 36 k-points): 16 s on 4 vCPUs (AMD EPYC).", "Our DFT code, HSE06 single point with band energies (28 atoms, 32 k-points, bands at 3 k-points): 2.3 min on 16 vCPUs (AMD EPYC).", "Our DFT code, r²SCAN single point with band energies (28 atoms, 64 k-points, bands at 4 k-points): 22 s on 4 vCPUs (AMD EPYC).", "Our DFT code, r²SCAN DFPT Γ-point phonons, permittivity and Born charges with their ground state (28 atoms, 48 k-points, further k-points of its own for the field's response): 2.2 min on 16 vCPUs (AMD EPYC).", "pydefect, finite-size charge corrections, 17 runs: 2 to 4 s each on 4 vCPUs, summing to 45 s.", "Its runs, timed or not, include those on the perfect crystal, and the semilocal search for the defect's structures."]}}